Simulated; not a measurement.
{"formula": "Ba2CdS2I2", "space_group": "I4/mmm", "property": "band gap", "method": {"name": "HSE06, without phonons or spin–orbit coupling, but for the values that name the coupling", "program": "dft", "known_error": "In our tests on 27 semiconductors to which it gave under 1 eV, HSE06 missed the measured gap by 0.2 eV on average."}, "notes": ["The change that spin–orbit coupling makes to the gap is from HSE06 made self-consistent with it.", "Coordinates of k are in the reciprocal axes of the conventional cell."], "structure": {"cell": {"a": 5.102, "c": 17.709}, "sites": [["Ba", "4e", 0, 0, 0.3876], ["Cd", "2a", 0, 0, 0], ["S", "4c", 0, 0.5, 0], ["I", "4e", 0, 0, 0.184]], "relaxed_in": "r²SCAN+rVV10", "starting_structure": "a calculated one from the Alexandria database"}, "values": {"band_gap_eV": 0.96, "gap_type": "indirect", "valence_top_at": "zone-boundary point k = (0.5, 0.5, 0)", "conduction_bottom_at": "zone-boundary point k = (0, 0, 1)", "least_direct_gap_eV": 2.76, "least_direct_gap_at": "zone-boundary point k = (0, 0, 1)", "band_gap_with_spin_orbit_eV": 0.96, "least_direct_gap_with_spin_orbit_eV": 2.69}, "ground_state": {"method": "r²SCAN+rVV10", "program": "dft", "energy_above_hull_meV_per_atom": 14, "band_gap_eV": 0.51, "band_gap_with_spin_orbit_eV": 0.52, "magnetic_order": "none"}, "run_times": {"this_property": ["HSE06 single point with band energies, 2 runs (7 atoms): 6 s (25 k-points, bands at 2 k-points) and 7 s (64 k-points, bands at 1 k-point) on 16 vCPUs (AMD EPYC).", "HSE06+SOC single point with band energies (7 atoms, 25 k-points, bands at 2 k-points): 90 s on 16 vCPUs (Intel Xeon).", "Together these used 27 vCPU-minutes."]}}